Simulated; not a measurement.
{"formula": "Sr2PtZn4Ga3", "space_group": "P-4m2", "property": "optical response and colour of a metal", "method": {"name": "r²SCAN", "program": "dft", "known_error": "In our tests on 21 metals, its reflectance near 633 nm missed the measured one by 4 percentage points in the median, but by 19 to 28 in copper, TiN and AuAl₂, and in an earlier test by 38 in VN."}, "notes": ["The spectrum is that of independent particles, without local fields or spin–orbit coupling. The free electrons' damping isn't calculated, but taken as 0.1 eV. The transitions between bands are smeared by 0.1 eV, and their lifetimes, which would smooth peaks and dips, are left out.", "A reflectance is a flat surface's at normal incidence, and the colour is that of its mirror reflection in daylight. They and ε are means over polarisations. The film is free-standing and has that mean ε, and the sunlight is AM1.5G. The sphere is far smaller than the wavelength, and a value for a range is a mean over photon energy. The dip is the lowest clear local minimum from 390 to 750 nm, and its place is only rough.", "The lowest plasmon is taken as the first energy at which ε₁ rises through zero with an ε₂ under 2, or under 5 if that zero is sharp. The strongest peak of energy loss can lie far higher. Over 8 eV ε₁ often grazes zero, so the plasmon can be many eV wide, and another zero could have counted. Its energy hasn't been tested against measurement."], "structure": {"cell": {"a": 4.345, "c": 10.57}, "sites": [["Sr", "2g", 0, 0.5, 0.2469], ["Pt", "1a", 0, 0, 0], ["Zn", "1c", 0.5, 0.5, 0.5], ["Zn", "1d", 0, 0, 0.5], ["Zn", "2g", 0, 0.5, 0.8725], ["Ga", "1b", 0.5, 0.5, 0], ["Ga", "2g", 0, 0.5, 0.631]], "relaxed_in": "r²SCAN", "starting_structure": "a calculated one from the Alexandria database"}, "values": {"unscreened_plasma_energy_of_free_electrons_eV": 5.02, "least_unscreened_plasma_energy_over_polarisations_eV": 3.43, "polarisation_of_plasmon_and_onset": "across c", "lowest_plasmon_eV": 12.1, "interband_onset_eV": null, "reflectance_percent": {"450 nm": 55, "550 nm": 65, "633 nm": 61, "650 nm": 61}, "permittivity_at_633_nm": {"ε1": -5.6, "ε2": 18}, "dip_in_reflectance": {"wavelength_nm": 650, "reflectance_percent": 61}, "interband_ε2": {"0.5 eV": 68, "0.75 eV": 54, "1 eV": 30, "1.25 eV": 30, "1.5 eV": 22, "2 eV": 18, "3 eV": 8.2, "5 eV": 5.2}, "plasmonic_quality_−ε1/ε2_at_633_nm": 0.31, "colour_CIELAB": {"L*": 84, "a*": -6, "b*": 7, "C*": 9}, "sunlight_absorbed_by_an_opaque_piece_percent": 33, "daylight_through_a_10_nm_film_percent": 24, "width_of_hyperbolic_range_eV": 0.0, "absorption_of_a_small_sphere_in_water_um2_per_um3": {"400 to 700 nm": 21, "700 to 1350 nm": 5.0}, "mean_interband_ε2_from_800_to_2500_nm": 39}, "ground_state": {"method": "r²SCAN", "program": "dft", "energy_above_hull_meV_per_atom": 65, "magnetic_order": "none"}, "notes_on_the_results": {"notes": ["The free electrons' plasma energy is 5.02 eV (5.7 across c and 3.4 along c). The plasmon is given for light polarised across c, where the crystal conducts best. With the transitions between bands, the lowest plasmon lies at 12.10 eV, where that polarisation's ε₁ rises through zero and ε₂, with the free electrons' part, is 0.63.", "For light polarised across c, the ε₂ of the transitions between bands is already over 1 at 0.3 eV, the lowest energy that is looked at, so no onset is given. A clear window, in which it stays under 1 just above the plasmon, is looked for only where the plasmon lies under 5 eV.", "At 633 nm, by axis, ε is −3.1 + 22i across c and −11 + 12i along c. Depending on the polarisation, it reflects 58% across c and 68% along c, a contrast of 10 points.", "The absorption of a small sphere of it in water has no strong, clear peak between 0.5 and 5 eV, but rises to 108 μm² per μm³ by 5 eV. The sphere's plasmon needs ε₁ near −3.5 and a small ε₂.", "From 2.80 eV to 3.26 eV, ε₁ is negative for one polarisation and positive for another, and that is the widest of several such stretches. But to count as hyperbolic it has to be larger in size than ε₂ in both, and no such range is 0.05 eV wide. Within that stretch it comes nearest at 3.00 eV, where ε is −5.4 + 8.4i across c and 1.8 + 8.3i along c."]}, "run_times": {"this_property": ["r²SCAN single point with independent-particle optics (10 atoms, 294 k-points, 147-point k-mesh for the optics, 138 bands, k·p interpolation between the k-points): 94 s on 4 vCPUs (AMD EPYC)."]}}